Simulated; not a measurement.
{"formula": "Y2Pd12Ga7", "space_group": "P-3", "property": "electric field gradients and quadrupole couplings", "method": {"name": "r²SCAN", "program": "our DFT code", "known_error": "In our tests on 74 crystals, 83 quadrupole couplings of various elements lay typically 10% from the measured ones, and within 25% four times in five, though small ones can be far off."}, "notes": ["The gradients are for atoms at rest. Vzz is the tensor's principal value of largest size. A coupling is the size of eQVzz/h, for the isotope's tabulated quadrupole moment Q (Stone, IAEA, INDC(NDS)-0833, 2021). A site's number counts its element's sites in the structure's order."], "caution": "Some of these results are doubtful; see the notes after them.", "values": {"sites": {"Y": {"Vzz_1e21_V_per_m2": -3.34, "asymmetry": 0.0}, "Pd1": {"Vzz_1e21_V_per_m2": -4.4, "asymmetry": 0.19, "isotope": "105Pd", "quadrupole_coupling_size_MHz": 70.2, "highest_NQR_line_MHz": 20.9}, "Pd2": {"Vzz_1e21_V_per_m2": 2.24, "asymmetry": 0.46, "isotope": "105Pd", "quadrupole_coupling_size_MHz": 35.7, "highest_NQR_line_MHz": 10.3}, "Ga1": {"Vzz_1e21_V_per_m2": 9.79, "asymmetry": 0.0, "Vzz_axis": "along c", "isotope": "69Ga", "quadrupole_coupling_size_MHz": 40.5, "highest_NQR_line_MHz": 20.2}, "Ga2": {"Vzz_1e21_V_per_m2": -2.43, "asymmetry": 0.87, "Vzz_axis": "at right angles to c (towards a neighbouring Pd)", "isotope": "69Ga", "quadrupole_coupling_size_MHz": 10.0, "highest_NQR_line_MHz": 5.61}}}, "structure": {"cell": {"a": 10.173, "c": 3.874}, "sites": [["Y", "2d", "1/3", "2/3", 0.2552], ["Pd", "6g", 0.0646, 0.4444, 0.7492], ["Pd", "6g", 0.1168, 0.2596, 0.2548], ["Ga", "1a", 0, 0, 0], ["Ga", "6g", 0.1146, 0.7115, 0.7538]], "relaxed_in": "r²SCAN", "starting_structure": "a calculated one from the Alexandria database"}, "ground_state": {"method": "r²SCAN", "program": "our DFT code", "energy_above_hull_meV_per_atom": 38, "magnetic_order": "none"}, "notes_on_the_results": {"notes": ["By Löwdin's projections, Ga1's p orbital along the axis of Vzz holds 0.57 electrons, and the two across it 0.71 each on average; Ga2's p orbital along the axis of Vzz holds 0.80 electrons, and the two across it 0.76 each on average. These counts move charge from anions to cations, so they compare only between sites with like neighbours, and to about 0.03 electron. In our tests an imbalance of under 0.2 electron followed the gradient poorly.", "The gradient at Pd1 and Pd2 is what is left of large parts that cancel. In our repeats of gradients over 0.3 × 10²¹ V/m² that passed our other checks, our DFT code's and VASP's sizes differed by over a quarter at 3 of 36 sites of Pd and 12 of 55 of Pt.", "At Y, Pd1 and Pd2, a coarser mesh of k-points may change the gradient by up to a quarter, or by 0.04 × 10²¹ V/m² where it is small.", "Where the asymmetry is near 1, Vzz's sign and axis say little."]}, "run_times": {"this_property": ["Our DFT code, r²SCAN single point with electric field gradients, 2 runs (21 atoms): 29 s (325 k-points) and 55 s (648 k-points) on 16 vCPUs (Intel Xeon).", "Our DFT code, r²SCAN single point (21 atoms, 325 k-points): 27 s on 16 vCPUs (AMD EPYC).", "Together these used 30 vCPU-minutes."]}}